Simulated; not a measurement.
{"formula": "KH3Se2O6", "space_group": "Pbcn", "property": "the gap in a hybrid made for molecules, with unscreened exchange at long range", "method": {"name": "a long-range corrected hybrid, starting from the crystal as relaxed in r²SCAN+rVV10", "program": "dft", "settings": {"hybrid": "CAM-B3LYP"}, "run_in": "CAM-B3LYP", "as_run": ["The DFT code calculated the crystal as relaxed in r²SCAN+rVV10, with no atom moved, in CAM-B3LYP, which has 19% exact exchange at short range and 65% at long range, with parameters fitted to molecules."], "in_general": "CAM-B3LYP (Yanai et al., 2004) and LC-ωPBE (Vydrov and Scuseria, 2006) lack a crystal's screening. Spin–orbit coupling and zero-point motion are left out. Allowing for those, in our tests CAM-B3LYP's gaps were 1 to 3 eV too wide in semiconductors and main-group oxides, and LC-ωPBE's 4 to 5, reaching 5 and 7 with partly filled d shells. CAM-B3LYP was within about 1 eV in alkali halides and alkaline-earth fluorides. The DFT code gives the levels and the moments. Our own scripts find the band edges, taking levels between the k-mesh's points from a like hybrid of shorter range.", "caveats": ["In the real crystal, the H of each of the shortest hydrogen bonds lies in one of two places at random. Here it lies midway between them."]}, "notes": ["The DFT code calculated the crystal as relaxed in r²SCAN+rVV10, with no atom moved, in CAM-B3LYP, which has 19% exact exchange at short range and 65% at long range, with parameters fitted to molecules."], "values": {"band_gap_by_CAM-B3LYP_in_eV": 9.27}, "structure": {"cell": {"a": 15.927, "b": 6.075, "c": 6.246}, "sites": [["K", "4c", 0, 0.1815, 0.25], ["H", "4c", 0, 0.62, 0.25], ["H", "8d", 0.1751, 0.0649, 0.5356], ["Se", "8d", 0.1505, 0.3208, 0.7971], ["O", "8d", 0.0638, 0.3894, 0.6443], ["O", "8d", 0.1124, 0.1091, 0.9359], ["O", "8d", 0.2103, 0.1889, 0.5973]], "relaxed_in": "r²SCAN+rVV10", "starting_structure": "a calculated one from the Materials Project"}, "notes_on_the_results": {"notes": ["Band gap (CAM-B3LYP): 9.27 eV, direct, at Γ. r²SCAN+rVV10's own gap is 5.02 eV, and direct."]}, "run_times": {"this_calculation": ["CAM-B3LYP single point (48 atoms, 12 k-points): 5.8 min on 16 vCPUs (Intel Xeon).", "The DFT code, double-range-separated hybrid single point with band energies (48 atoms, 12 k-points, bands at 6 k-points): 7.3 min on 16 vCPUs (AMD EPYC).", "Together these used 3.5 vCPU-hours."]}}